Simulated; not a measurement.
{"step": "SiH3N(CH3)2* → N(CH3)2* + SiH3*", "covered_by": "Si*, 20 in the cell, or 12.6 a nm²", "face": "MnP-type RhSi(011)", "about": "Part of a network of reactions for the thermal atomic layer deposition of RhSi on itself. The slab was cut from the crystal at rev-vdW-DF2's lattice (a = 5.570, b = 3.107, c = 6.393 Å), and is 7.0 Å thick, with its lowest 50% of atoms held and Si outermost. In rev-vdW-DF2 it had the lowest surface energy of 38 endings of 9 low-index faces that aren't polar, each in its smallest cell, at chemical potentials midway between those of the film's equilibria with its two neighbouring solids. In rev-vdW-DF2's tests of this slab with Cl, CO and an adatom, a finer k-mesh than the energies' moved an energy of adsorption by up to 0.02 eV (1.2%), and more held layers by 0.05 eV (3.8%), where the percentages are of those energies' mean size. The film is taken to be this form of the crystal, though it may grow in another, or be amorphous.", "method": "Plane-wave PAW DFT in our DFT code. rev-vdW-DF2 made the structures and vibrations, from starts that learned potentials proposed, and r²SCAN+rVV10, optB88-vdW and RPBE are single points on those structures. optB88-vdW is close kin to rev-vdW-DF2, so their agreement shows little. RPBE has no dispersion, so it binds large fragments too weakly, to the slab and to each other. A star marks what is adsorbed. Energies are electronic, with no zero-point energy unless they say so. PET-MAD ran with D3 dispersion. The slab is Rh48Si48, with its lowest 48 atoms held, in a cell of 1.58 nm² by 27.5 Å, with a dipole correction. Its k-mesh is 2×2 shifted for structures and 2×2 shifted for energies, which are extrapolated from a Gaussian smearing of 0.2 eV. Each energy had a search for lower electronic states. rev-vdW-DF2's also tested for a magnet, and the other methods have spin only where it found one. In a bond or a structure the slab's atoms are marked (s) and the layer's (l), and z is from the slab's highest atom under the layer alone. Atoms count as bonded within 1.22 times the sum of their covalent radii plus 0.1 Å, and hollows of different stacking aren't told apart. Wavenumbers are with the slab held still, so by the reduced mass the stretch of a bond to one of its atoms is too low, by up to about half where that atom is much the lighter. The layer is held still too, so the stretch of a heavy atom's bond to one of its light atoms can be several times too low. The layer serves as the surface. Its atoms stay near their places in the lowest arrangement found in which all touch the slab, and none of the slab's moves by over about 1.8 Å. Each energy is taken against that layer alone. Whatever the equation names is added to the whole layer. Whether such a layer would form, or last at a process's temperature, isn't tested here. Each reactant and product is at its lowest found, in a cell of its own with the whole layer. But SiH3N(CH3)2* was sought by landing the free molecule, so a lower form may lie behind a barrier. A path may pass through such a form, and the values still count from the given one.", "the_layer_alone_in_rev-vdW-DF2": {"copies_by_their_bonds": {"Si to 2 Rh and 1 Si": 8, "Si to 1 Rh and 1 Si": 7, "Si to 1 Si": 3, "Si to 2 Rh": 1, "Si to 1 Rh and 2 Si": 1}, "contacts_of_bonding_length_between_copies": {"Si–Si": 27}}, "search": "The learned potential PET-MAD began 18 scans and 40 guesses with the bonds half made, and refined the lowest. DFT tried 2 of its lowest paths, and a lower one may exist. Moves between sites are taken to be faster than the step.", "known_errors": ["Against 15 barriers of small molecules on Ru, Rh, Ir and NiAl, derived from measurements (three are those of functionals that match molecular beams, one of them RPBE), the mean absolute error was 0.41 eV (46% of the mean size) in rev-vdW-DF2, 0.50 (55%) in r²SCAN+rVV10, 0.35 (39%) in optB88-vdW and 0.16 (18%) in RPBE. On average rev-vdW-DF2 put the 7 from the gas 0.56 eV (77%) too low, the 5 splittings on the surface 0.29 eV (31%) too low and the 3 recombinations 0.28 eV (22%) too high. In rev-vdW-DF2, 29 differences between them of over 0.2 eV (0.87 on average) were 58% off, and 86% had the right sign. So rev-vdW-DF2 missed our pass mark (0.2 eV and 25%, with differences under 50% off and 85% right in sign). RPBE met it. Trends between faces are barely tested. No measured case had a halogen, a precursor or a large ligand, or was on Mo or a silicide.", "That check is of clean faces. Among spectators only two values were checked, water's binding among O on Ru and CO's barrier to burning among O on Rh (with 0.44 of a layer, against the measured 0.5), and the mean absolute error was 0.18 eV (20% of the mean size) in rev-vdW-DF2, 0.33 (37%) in r²SCAN+rVV10, 0.18 (21%) in optB88-vdW and 0.27 (30%) in RPBE. These are too few for a pass.", "A lower arrangement may exist. A fragment that is no step's reactant has seldom had such a start.", "Of 161 random states and tops on covered faces, a search twice as long from another seed found one lower by over 0.1 eV for 29 (18%), by 1.12 eV at most, and only a higher one for 25. It found one for 1 of the 2 that had none.", "In 14 random cases with no spin in the narrower cells, VASP's r²SCAN+rVV10 gave the saddles' heights over their two ends within 0.008 eV of this program's on average (1.0% of their mean size), and 0.04 eV at worst."], "outcome": "The top is a saddle that was converged on DFT's forces, with a negative curvature along its mode. DFT relaxations from its two sides gave the structures before and after it. Those could stop at 0.05 eV/Å, so either may be a shelf and no true minimum. It's the highest point of a path of several stages, not all of which DFT followed.", "top_above_the_reactants_eV": {"covered": {"rev-vdW-DF2": 0.45, "r²SCAN+rVV10": 0.5, "optB88-vdW": 0.38, "RPBE": 0.45, "range": "0.12 eV, 27% of their mean size (0.12 eV without RPBE)"}, "clean": {"rev-vdW-DF2": 0.69, "r²SCAN+rVV10": 0.78, "optB88-vdW": 0.63, "RPBE": 0.73}}, "top_above_the_free_molecule_eV": {"covered": {"rev-vdW-DF2": -0.38, "r²SCAN+rVV10": -0.48, "optB88-vdW": -0.48, "RPBE": 0.78, "range": "1.26 eV, 238% of their mean size (0.10 eV without RPBE)", "signs": "differ, but only by RPBE's"}, "clean": {"rev-vdW-DF2": -1.07, "r²SCAN+rVV10": -1.2, "optB88-vdW": -1.07, "RPBE": 0.11}}, "top_above_the_products_eV": {"covered": {"rev-vdW-DF2": 1.02, "r²SCAN+rVV10": 1.14, "optB88-vdW": 0.93, "RPBE": 1.11, "range": "0.21 eV, 20% of their mean size (0.21 eV without RPBE)"}, "clean": {"rev-vdW-DF2": 0.91, "r²SCAN+rVV10": 0.99, "optB88-vdW": 0.85, "RPBE": 1.1}}, "reaction_energy_eV": {"covered": {"rev-vdW-DF2": -0.56, "r²SCAN+rVV10": -0.64, "optB88-vdW": -0.54, "RPBE": -0.66, "range": "0.12 eV, 20% of their mean size (0.10 eV without RPBE)", "signs": "agree"}, "clean": {"rev-vdW-DF2": -0.21, "r²SCAN+rVV10": -0.21, "optB88-vdW": -0.22, "RPBE": -0.37}}, "rise_of_the_top_from_the_clean_face_eV": {"rev-vdW-DF2": 0.68, "r²SCAN+rVV10": 0.72, "optB88-vdW": 0.58, "RPBE": 0.67, "range": "0.14 eV, 21% of their mean size (0.14 eV without RPBE)", "signs": "agree"}, "rates": {"about": "By transition-state theory, at kT/h over the highest in free energy of the top and the two sides, with no tunnelling, diffusion or count of equivalent paths. Where two fragments meet, a constant is per site, and is to be multiplied by both coverages. The adsorbate's atoms vibrate harmonically on a rigid slab, with imaginary modes and those under 50 cm⁻¹ raised to that, which understates the entropy of what is loosely bound. They leave out the layer's own vibrations and the entropy of its arrangements.", "°C": [200, 300, 400], "forward": {"rev-vdW-DF2_zero_point_change_to_the_top_eV": -0.05, "rev-vdW-DF2_prefactor_over_the_top_at_300_°C_per_s": "2.1e+12", "log10_rate_constant_per_s": {"rev-vdW-DF2": [8.0, 8.8, 9.4], "r²SCAN+rVV10": [7.5, 8.4, 9.0], "optB88-vdW": [8.8, 9.4, 9.9], "RPBE": [8.1, 8.8, 9.4], "range": [1.3, 1.0, 0.9], "range_without_RPBE": [1.3, 1.0, 0.9]}}, "backward": {"rev-vdW-DF2_zero_point_change_to_the_top_eV": -0.01, "rev-vdW-DF2_prefactor_over_the_top_at_300_°C_per_s": "6.8e+11", "log10_rate_constant_per_s": {"rev-vdW-DF2": [1.1, 3.0, 4.3], "r²SCAN+rVV10": [-0.2, 1.9, 3.3], "optB88-vdW": [2.0, 3.7, 4.9], "RPBE": [0.1, 2.1, 3.6], "range": [2.2, 1.8, 1.6], "range_without_RPBE": [2.2, 1.8, 1.6]}}, "from_the_gas": {"about": "Of an ideal gas that is trapped at every collision, and then either leaves or takes this step, on 15 sites a nm².", "collisions_per_site_and_s_at_10_Pa": [9300.0, 8500.0, 7800.0], "log10_chance_per_collision": {"rev-vdW-DF2": [-1.9, -2.4, -2.8], "r²SCAN+rVV10": [-0.9, -1.6, -2.0], "optB88-vdW": [-0.9, -1.6, -2.1], "RPBE": [-14.3, -12.7, -11.5], "range": [13.4, 11.1, 9.5], "range_without_RPBE": [1.0, 0.8, 0.8]}}}, "in_rev-vdW-DF2": {"apart": {"SiH3N(CH3)2*": "N to 1 Si", "N(CH3)2*": "N to 2 Si", "SiH3*": "Si to 1 Si"}, "along_the_path": {"before": {"eV_against_the_top_on_the_structures_mesh": -0.09, "parting_N5–Si10_Å": 2.01, "bonded": "N to 1 Si; Si to 1 Si"}, "top": {"eV_against_the_top_on_the_structures_mesh": 0.0, "parting_N5–Si10_Å": 2.55, "bonded": "N to 1 Si; Si to 1 Si"}, "after": {"eV_against_the_top_on_the_structures_mesh": -0.5, "parting_N5–Si10_Å": 3.81, "bonded": "N to 1 Si; Si to 1 Si"}}, "at_the_top": {"bonds_to_the_slab_Å": {"N5–Si(l)": [1.81], "Si10–Si(l)": [2.41]}, "own_bonds_Å": {"C1–N5": 1.47, "N5–C6": 1.47, "Si10–H11": 1.5, "Si10–H12": 1.5, "Si10–H13": 1.5}, "bader_charge_e": -0.52, "bader_charges_e": {"C1": 0.3, "N5": -1.38, "C6": 0.31, "Si10": 2.11}, "work_function_eV": {"the_layer_alone": 4.66, "with_it": 4.28}, "wavenumbers_cm-1": "91i 86 105 136 169 188 218 233 244 259 278 328 492 562 754 769 841 896 913 1032 1072 1120 1127 1217 1387 1411 1421 1433 1439 1455 2016 2091 2134 2886 2888 2945 2951 2986 2998", "structure_Å": "C1 0.00 0.00 4.50; H2 0.97 -0.54 4.56; H3 -0.79 -0.72 4.26; H4 -0.22 0.44 5.49; N5 0.03 1.08 3.50; C6 1.02 2.10 3.85; H7 2.04 1.68 3.94; H8 1.04 2.89 3.08; H9 0.75 2.57 4.81; Si10 -2.23 2.26 3.62; H11 -1.98 2.56 5.06; H12 -2.57 0.83 3.38; H13 -1.30 3.04 2.73; Si(l) -0.04 0.53 1.77; Si(l) -4.05 3.28 2.42"}}, "notes": ["SiH3N(CH3)2* is bound differently on the clean face (N to 1 Si; Si to 1 Rh and 1 Si; H to 1 Rh), so the two faces' values are of unlike states.", "SiH3N(CH3)2* is taken as it lands from the gas, with no full bond from its Si to the slab. A form with one may be much lower, and may be the one in which it lands on another face.", "In RPBE the reactant lies above the free molecule at this structure, so barriers and rates from that state mean little there."], "doubts": ["Some of these results are doubtful; see the notes after them."], "notes_on_the_results": {"doubts": ["In rev-vdW-DF2 1 of 5 starts of SiH3N(CH3)2* on the clean face didn't stay as they were. The lowest of those became SiH2N(CH3)2* + H*, 0.16 eV below the given state, which may be short-lived.", "On PET-MAD 15 of 112 starts of SiH3N(CH3)2* on the clean face broke up, so it may split as it lands. Its state is only the lowest that stayed whole.", "In rev-vdW-DF2 1 of 5 starts of SiH3* on the clean face didn't stay as they were. The lowest of those became SiH2* + H*, 0.12 eV below the given state, which may be short-lived.", "The top moves an atom of the slab or the layer by 0.94 Å, so it doesn't simply lie on the face as that was cut."]}, "run_times": ["a search for a fragment's layers with the learned potential PET-MAD (132 atoms): 6,828 s on 16 vCPUs (AMD EPYC).", "anneals by molecular dynamics, and relaxations with a learned potential, and not DFT (116 atoms): 104 s on one shared H100.", "relaxations with a learned potential, and not DFT (116 atoms): 1 s on one shared H100.", "rev-vdW-DF2 relaxation of a slab in our DFT code, 5 runs (116 atoms): 104 to 285 s each on 16 vCPUs (AMD EPYC, Intel Xeon).", "rev-vdW-DF2 single point on a slab in our DFT code, with a search for lower electronic states, 4 runs (116 to 129 atoms): 54 to 609 s each on 16 vCPUs (AMD EPYC, Intel Xeon).", "a search for a fragment's poses with the learned potential PET-MAD (129 atoms): 888 s on 16 vCPUs (AMD EPYC).", "a search for a step's saddles with the learned potential PET-MAD (129 atoms): 3,119 s on 16 vCPUs (AMD EPYC).", "rev-vdW-DF2 search for a saddle and its ends in our DFT code, with the learned potential PET-MAD choosing the steps (129 atoms): 1,548 s on 16 vCPUs (AMD EPYC).", "r²SCAN+rVV10 single point on a slab in our DFT code, with a search for lower electronic states, 2 runs (116 to 129 atoms): 153 to 273 s each on 16 vCPUs (AMD EPYC, Intel Xeon).", "optB88-vdW single point on a slab in our DFT code, with a search for lower electronic states, 2 runs (116 to 129 atoms): 82 to 109 s each on 16 vCPUs (AMD EPYC, Intel Xeon).", "RPBE single point on a slab in our DFT code, with a search for lower electronic states, 2 runs (116 to 129 atoms): 48 to 56 s each on 16 vCPUs (Intel Xeon).", "rev-vdW-DF2 force constants of an adsorbate by finite differences in our DFT code, 3 runs (129 atoms): 1,034 to 2,330 s each on 16 vCPUs (Intel Xeon)."]}